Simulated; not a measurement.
{"formula": "NdIr2", "space_group": "Fd-3m", "property": "relaxed structure and ground state", "method": {"name": "r²SCAN+D4", "program": "our DFT code", "in_general": "The crystal is relaxed with density functional theory in our DFT code, a plane-wave PAW code, using r²SCAN+D4, with spin. That is r²SCAN, a meta-GGA functional, with the D4 correction for dispersion forces. DFT starts from a learned potential's guess (PET-MAD or PET-OMat) where that lies near the starting structure, and from the starting structure too where the guess goes far. A few collinear magnetic orders are tried wherever a moment survives, and the relaxation keeps the starting symmetry unless such an order lowers it. All this is at 0 K, for perfectly ordered crystals, without zero-point energy, spin–orbit coupling or a Hubbard U. D4 adds an attraction between pairs of atoms, whose strength goes by their elements, their numbers of neighbours and their estimated charges, and a term for triples. For many elements the pairs' strength can change abruptly with the number of neighbours, which put steps of up to 40 meV per atom in the energies of their measured crystals as we scaled the cells. Such steps turned up with Be, Na, Mg, K, Ca, Cr, Mn, Fe, Co, Ni, Rb, Sr, Tc, Ru, Pd, In, Sn, Cs, Ba, Eu, Re, Os, Tl and Pb, though seldom with some of them. Smaller ones, of up to about 7 meV per atom, also turned up with some of the other elements, most often Mo and W.", "caveats": ["Holding 4f in the core leaves false steps in formation energy. Beyond La's own error against measurement, our sesquioxides in plain r²SCAN are bound too weakly by 0.4 eV for each Pr, 0.25 for Nd and 0.1 for Sm, and too strongly by up to 0.1 for Tb to Er and 0.2 for Tm.", "The steps are smaller in alloys. The energy above competing phases mostly cancels these steps. A frozen 4f shell overstates the lanthanides' contraction. In our r²SCAN tests against measured cells, insulators' volumes were typically 2% too large with Pr or Nd and 1 to 2% too small with Dy to Tm, against 0.5% too large with Y, La or Lu.", "Our PAW files hold the 4f electrons of Nd in the core, as those of a trivalent ion, so its 4f moments and levels are left out unless a method treats that shell by name."]}, "notes": ["Nd is calculated as trivalent, with its 4f electrons held in the core, so their moment and levels are left out. Its PAW file is pslibrary's, regenerated by Quantum ESPRESSO 7.5's atomic code with an added f projector that was set by agreement with VASP.", "Holding 4f in the core leaves false steps in formation energy. Beyond La's own error against measurement, our sesquioxides in plain r²SCAN are bound too weakly by 0.4 eV for each Pr, 0.25 for Nd and 0.1 for Sm, and too strongly by up to 0.1 for Tb to Er and 0.2 for Tm. Gd's and Lu's, with 4f in the valence, are 0.15 and 0.2 too weak on that scale. The steps are smaller in alloys. The energy above competing phases mostly cancels these steps. A frozen 4f shell overstates the lanthanides' contraction. In our r²SCAN tests against measured cells, insulators' volumes were typically 2% too large with Pr or Nd and 1 to 2% too small with Dy to Tm, against 0.5% too large with Y, La or Lu."], "structure": {"origin_choice": 2, "cell": {"a": 7.626}, "sites": [["Nd", "8a", 0.125, 0.125, 0.125], ["Ir", "16d", 0.5, 0.5, 0.5]], "relaxed_in": "r²SCAN+D4", "starting_structure": "a measured one from the Crystallography Open Database", "before_relaxation": {"space_group": "Fd-3m", "origin_choice": 2, "cell": {"a": 7.605}, "sites": [["Nd", "8a", 0.125, 0.125, 0.125], ["Ir", "16d", 0.5, 0.5, 0.5]]}}, "values": {"volume_Å3_per_atom": 18.48, "density_g_per_cm3": 15.83, "formation_energy_eV_per_atom": -0.77, "band_gap_eV": 0.0, "magnetic_order_without_4f_moments": "none"}, "measured": ["Measured at an unlisted temperature: a = 7.605 Å (Lawrence et al., Physical Review B 29, 568, 1984; COD 1538594). The relaxed volume is 0.8% larger."], "notes_on_the_results": {"notes": ["Relaxed NdIr₂: space group Fd-3m, 6 atoms in the primitive cell, 18.48 Å³ per atom, 15.83 g/cm³", "Neighbours: Nd has 12 Ir at 3.16 Å and 4 Nd at 3.30 Å. Ir has 6 Ir at 2.70 Å and 6 Nd at 3.16 Å [icosahedron].", "Formation energy: −0.770 eV per atom, from double hcp Nd (space group P6_3/mmc) and fcc Ir (space group Fm-3m).", "Magnetism: no moments. No lower state came from starting with parallel spins. Nd's 4f moment is left out, since its 4f electrons are held in the core.", "Band gap (r²SCAN+D4): none, so it is a metal. The density of states at the Fermi level, averaged over about 0.1 eV, is 0.39 per eV per atom."]}, "run_times": {"this_calculation": ["Our DFT code, r²SCAN+D4 single point, 5 runs (6 atoms): from 4 s (5×5×5 k-mesh, spin-polarised) to 9 s (9×9×9 k-mesh) on 4 vCPUs (AMD EPYC), summing to 32 s.", "Our DFT code, r²SCAN+D4 relaxation (6 atoms, 7×7×7 k-mesh, 5 steps): 5 s on 4 vCPUs (AMD EPYC).", "Our DFT code, r²SCAN+D4 single point with band energies (6 atoms, 432 k-points, bands at 72 k-points): 5 s on 4 vCPUs (AMD EPYC).", "Together these used 2.8 vCPU-minutes."]}}